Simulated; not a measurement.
{"formula": "Ni6Ga3Al", "space_group": "P2_1/m", "property": "Bader charges", "method": {"name": "r²SCAN, with Bader's analysis of the density", "program": "our DFT code", "known_error": "In our tests on over 100 crystals, our DFT code's and VASP's mean charges of an element differed by 0.01 e in the median, and by about 0.3 e at most, in perchlorates, where our DFT code's match a calculation with all the electrons."}, "notes": ["Sites are numbered by element in the order of the structure's list, and are given only where an element's atoms differ by 0.05 e or more.", "A Bader charge is not an oxidation state: in a salt it's usually smaller, and in an alloy it also counts how the atoms share the space.", "Our own script averages the atoms' charges, and gives any maximum of the density on a bond between two like atoms of a non-metal or metalloid to those atoms.", "Electrons between the atoms, as in an electride, count as an atom's unless the density has a maximum there."], "values": {"mean_charges_e": {"Ni": -0.49, "Ga": 0.33, "Al": 1.93}, "charges_of_unlike_sites_e": {"Ni1": -0.28, "Ni2": -0.82, "Ni3": -0.08, "Ni4": -0.47, "Ni5": -0.78, "Ni6": -0.49, "Ga1": 0.28, "Ga2": 0.39, "Ga3": 0.32}, "mean_basin_volumes_Å3": {"Ni": 12.5, "Ga": 11.7, "Al": 5.5}}, "structure": {"cell": {"a": 6.818, "b": 4.117, "c": 8.797, "beta": 110.53}, "sites": [["Ni", "2e", 0.0445, 0.25, 0.419], ["Ni", "2e", 0.2466, 0.25, 0.0068], ["Ni", "2e", 0.349, 0.25, 0.3122], ["Ni", "2e", 0.4337, 0.25, 0.619], ["Ni", "2e", 0.6491, 0.25, 0.2075], ["Ni", "2e", 0.8392, 0.25, 0.8159], ["Ga", "2e", 0.1381, 0.25, 0.7099], ["Ga", "2e", 0.722, 0.25, 0.5149], ["Ga", "2e", 0.9639, 0.25, 0.1191], ["Al", "2e", 0.5479, 0.25, 0.908]], "relaxed_in": "r²SCAN", "starting_structure": "a calculated one from the Alexandria database"}, "ground_state": {"method": "r²SCAN", "program": "our DFT code", "energy_above_hull_meV_per_atom": 49, "magnetic_order": "none"}, "run_times": {"this_property": ["Our DFT code, r²SCAN single point with Bader charges (20 atoms, 378 k-points): 80 s on 16 vCPUs (Intel Xeon)."]}}